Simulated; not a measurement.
{"title": "A matched pair for the selective deposition of Mo: MoCl₅, with C₆H₆ as the inhibitor, on Mo(110) and on SiO₂", "precursor": "MoCl₅ [molybdenum pentachloride]", "inhibitor": "C₆H₆ [benzene]", "co-reactant": "H₂ [hydrogen]", "series": ["Selective deposition: MoCl₅ [molybdenum pentachloride], after each inhibitor, on two surfaces. The first is bare Mo(110), and the second is amorphous SiO₂ with 4.1 OH per nm²"], "method": "Plane-wave PAW DFT, on periodic slabs. Learned potentials quenched any glass and proposed the poses and paths, and r²SCAN+rVV10 refined the lowest, so it gives the structures, bond lengths and charges. The other functionals' energies are single points on those structures, with hybrids only where the slab has a gap. A lower pose or path may exist, and only a few sorts of first reaction were searched. On a layer those were up to three sorts at what is left of the surface, and one attack on the inhibitor.", "known_errors": "Such calculations failed our test of whether they predict a measured selectivity. A kinetic rule, which we fixed beforehand, turned their energies into a call of growth on one surface, on the other, or with no selectivity. It was right for 22 of 50 published cases (44%), where always saying “no selectivity” is right for 25. Of the 25 selective cases it got 6 and had 3 backwards, and it called 9 of the other 25 selective. Where all the functionals agreed it was right for 19 of 38. On 24 further cases it got 11, as does that same guess. This tests the slabs, the energies and that rule together, and says nothing of any one energy's accuracy. The simpler comparisons of rates that are given here weren't tested themselves, and neither they nor the methods' agreement should be read as a forecast of whether or where a film grows. Each surface is one small, ideal patch, which is taken to stay as it is. A rate is that of the most reactive site that was found, however scarce, so a face with few such sites can seem as reactive as one with many. Steps, grain boundaries, dirt, later reactions, the precursor's decomposition in the gas and the growth of nuclei are left out, so a ratio of first steps' rates isn't a film's selectivity. This method's transition states missed our check against measurements: r²SCAN+rVV10 put 18 of 19, mostly of small molecules on silicon and metals, lower against the gas than experiments do, and was off by 0.38 eV on average (76% of their mean size, or 3.7 decades in a rate at 250 °C), and rev-vdW-DF2 by 0.30 eV (59%). A second check judged r²SCAN+rVV10's mean errors by pass marks that we fixed beforehand. Its measurements are mostly of small molecules, and its desorptions mostly of weakly bound ones, near 200 K. The 55 free-energy barriers to desorption from metals were 22% off, mostly too high, which passes, but is no better than guessing one value for all (rev-vdW-DF2 was 30% off, mostly too low, and misses). Without Au and Ag r²SCAN+rVV10's error is 32%, which would miss. The 31 on bare oxides and graphite were 18% off, which passes (rev-vdW-DF2 was 29% off, and misses). The 20 prefactors of desorption were 1.5 decades off, mostly too high, which only just passes, but is no better than guessing one value for all. The 16 free-energy barriers to a first reaction on metals were 26% off, mostly too low, which misses (rev-vdW-DF2 was 26% off, mostly too low, and misses). The 14 free-energy barriers to a layer's decomposition on metals were 51% off, mostly too high, which misses, and is no better than guessing one value for all (rev-vdW-DF2 was 50% off, and misses). The worst was four times too high, in a perfect layer that left its fragments no free site, and 3 more layers gave no value. The 10 chances that a precursor reacts at a collision were 4.2 decades off, too high in 8, which misses, and is no better than guessing one value for all (rev-vdW-DF2 was 4.0 decades off, too high in 8, and misses). About half of those references are our estimates from the dose that saturates a face, whereas the calculation is for its best site. The 12 chances that H₂ or CH₄ reacts at a collision with a metal were 1.6 decades off, too high in 12, which passes (rev-vdW-DF2 was 1.0 decades off, too high in 10, and passes). The 43 full layers' densities were 27% off, which misses. On metals the outcome was right for 42 of 43 molecules that react on heating, and 18 of 27 that leave whole, which misses. Another 5 of its slowest cases hadn't ended. No rate was checked for a precursor of Mo, Ru or Hf, on a native oxide, or for any precursor on a layer. The SiO₂ slab isn't in its lowest form. The values here count from the slab as it was prepared, unless they say otherwise.", "definitions": "Energies are electronic ones, in eV, with no zero-point term. A binding energy, a top and a reaction energy count from the surface and the molecule apart, and are negative where they lie lower. A reaction's top is its highest saddle, or what stands in for one, and its products may lie higher still. Its barrier is that top above the whole molecule's bound state, as it's given. No barrier was searched between that state and the gas or a path's start, so the desorption barrier is taken as the binding's size. A reaction's values are those of the site where its path was followed, and its product may lie lower at another. A table of the fastest reaction's rates takes each method's own fastest at each temperature. But on a layer each reaction's way in from the gas was followed too, and gives the top where it's the harder step. A layer's loss counts from the intact layer, with any co-reactant apart. It's that of one of the better-held molecules, so a weaker one may go sooner, and the last ones later. A method that has no value for it is given r²SCAN+rVV10's in the fates. Those and the uptakes are a freshly dosed layer's, before any co-reactant. A star marks what is bound to the surface, and ·H a molecule or ligand that has taken up a hydrogen.", "rates": {"about": "Rates are by transition-state theory, from each named method's energies on r²SCAN+rVV10's structures, with a value for each temperature. The spread is the range of the methods' logarithms. rev-vdW-DF2 and optB88-vdW are close kin, so their agreement shows little. Gases are ideal, with their translation, rigid rotation, symmetry number and spin. Calculated vibrations are r²SCAN+rVV10's harmonic ones, of the whole molecule and of the surface's light atoms that it engages. A small imaginary one counts as real, and any under 50 cm⁻¹ is raised to that. Vibrations from the clean face are r²SCAN+rVV10's harmonic ones for the same sort of state without the inhibitor, so they leave out any entropy that crowding takes. Estimated vibrations come from a rule of ours, which turns a gas's rigid motions into soft vibrations and is fitted to calculated ones, so their prefactors are only typical ones. On 919 calculated states, most of them outside that fit, it misses the free energy's thermal part by 12% on average (about 13-fold in a rate at 280 °C), and by far more with bulky ligands, so it's shifted to match a like calculated state where there is one. Every site is taken to cover 0.2 nm², to match the calculated one, to ignore its neighbours and to trap each molecule that strikes it while it's empty. Desorption follows from that by detailed balance. “At once” marks a constant over kT/h, about 10¹³ s⁻¹, where this theory fails and no spread is given. A reaction's rate is how fast an unreacted site is converted for good, if that were its only reaction. A product can fall back until its by-product leaves, or until a further step uses it up, which is assumed to take a second. Only the time that a site spends unreacted is counted, so a rate can exceed that step's. A reaction with no barrier, whose product lies below the bound molecule, is taken straight from the gas, with no wait as that molecule, so its rate is an upper limit. A layer's group that leaves as a molecule counts as lost only once it's in the gas. An H atom that splits off an arriving molecule on a metal is assumed not to return. The rate includes the wait for a molecule, so it can't exceed the collisions, and methods that all reach that limit may still differ on the barrier. Tunnelling, other conformers and a weakly bound molecule's free gliding are left out, so the spread isn't the whole error. These are single steps on an ideal face, and not rates of growth.", "celsius": [250, 400, 550], "pressures_Pa": {"precursor": 10, "inhibitor": 100, "co-reactant": 100}}, "surfaces": {"Mo(110)": {"is": "bare Mo(110)", "work_function_eV": {"r²SCAN+rVV10": 4.74}}, "SiO₂": {"is": "amorphous SiO₂ with 4.1 OH per nm²", "note": "This is one patch of 1.5 nm² of one glass, whose sites differ from each other and from other patches'. It has strained small rings, and hollows about 5 Å deep.", "slab's_band_edges_from_the_vacuum_eV": {"r²SCAN+rVV10": {"highest_filled": -8.15, "lowest_empty": -1.93}, "HSE06-D3(BJ)": {"highest_filled": -9.09, "lowest_empty": -1.75}}}}, "precursor_on_the_clean_surfaces": {"Mo(110)": {"cell": "1.12 nm², 64 atoms before the gas, 3×3 k-points and 510 eV", "doubts": ["Some of these results are doubtful; see the notes after them."], "whole_molecule": {"held_by": "4 bonds between its Mo and the face's Mo and 8 bonds between its Cl and the face's Mo", "shortest_distances_Å": {"its Mo to the face's Mo": 2.58, "its Cl to the face's Mo": 2.41}, "its_most_stretched_bond": "Mo–Cl, by 16%", "bader_charge_of_the_bound_molecule_e": -1.8, "binding_energy_eV": {"r²SCAN+rVV10": -6.78, "rev-vdW-DF2": -6.31, "optB88-vdW": -6.23, "spread": "0.55 eV (8%)"}, "vibrations": "calculated", "desorption": {"log10_prefactor_per_second_at_400_C": 17.4, "log10_rate_constant_per_second": {"r²SCAN+rVV10": [-46.6, -32.3, -23.3], "rev-vdW-DF2": [-42.0, -28.8, -20.4], "optB88-vdW": [-41.3, -28.2, -19.9], "spread": [5.3, 4.1, 3.4]}}}, "fastest_reaction_by_r²SCAN+rVV10_at_400_C": {"equation": "MoCl₅ → MoCl₄* + Cl*", "doubts": ["Some of these results are doubtful; see the notes after them."], "sort": "scission of its Mo–Cl bond", "bader_charge_of_the_gas's_atoms_at_its_end_e": -2.19, "reaction_energy_eV": {"r²SCAN+rVV10": -7.56, "rev-vdW-DF2": -6.98, "optB88-vdW": -6.85, "spread": "0.71 eV (9%)"}, "vibrations": "calculated", "notes_on_the_results": {"doubts": ["No barrier was found on the path to its product, so its rate is an upper limit."]}}, "log10_rate_of_the_fastest_reaction_per_site_per_second": {"r²SCAN+rVV10": [4.1, 4.1, 4.0], "rev-vdW-DF2": [4.1, 4.1, 4.0], "optB88-vdW": [4.1, 4.1, 4.0], "spread": [0.0, 0.0, 0.0]}, "notes_on_the_results": {"doubts": ["The search for poses also met a reacted state (MoCl₅ → MoCl₃* + Cl* + Cl*) at about -7.7 eV in r²SCAN+rVV10, below the bound molecule and every product on the surface that is given. No path to it is given, so the molecule may be held more firmly than these values and rates suggest."]}}, "SiO₂": {"cell": "1.45 nm², 101 atoms before the gas, 1×1 k-points and 540 eV", "whole_molecule": {"held_by": "1 bond between its Mo and the face's O and 1 hydrogen bond between its Cl and the face's H", "shortest_distances_Å": {"its Mo to the face's O": 2.28, "its Cl to the face's H": 2.11}, "bader_charge_of_the_bound_molecule_e": -0.04, "binding_energy_eV": {"r²SCAN+rVV10": -1.08, "rev-vdW-DF2": -0.9, "optB88-vdW": -1.18, "HSE06-D3(BJ)": -1.15, "spread": "0.28 eV (26%)"}, "vibrations": "calculated", "desorption": {"log10_prefactor_per_second_at_400_C": 17.6, "log10_rate_constant_per_second": {"r²SCAN+rVV10": [8.3, 10.4, 11.7], "rev-vdW-DF2": [10.0, 11.7, 12.8], "optB88-vdW": [7.4, 9.7, 11.1], "HSE06-D3(BJ)": [7.6, 9.9, 11.3], "spread": [2.6, 2.0, 1.7]}}}, "fastest_reaction_by_r²SCAN+rVV10_at_400_C": {"equation": "O–H* + MoCl₅ → O–MoCl₄* + HCl", "doubts": ["Some of these results are doubtful; see the notes after them."], "sort": "exchange of its Cl with the face's O–H", "lengths_at_its_top_Å": {"O–H, parting": 1.83, "H–Cl, forming": 1.31, "Mo–O, forming": 1.96}, "barrier_eV": {"r²SCAN+rVV10": 0.66, "rev-vdW-DF2": 0.6, "optB88-vdW": 0.56, "HSE06-D3(BJ)": 0.64, "spread": "0.10 eV (15%)"}, "top_eV": {"r²SCAN+rVV10": -0.41, "rev-vdW-DF2": -0.31, "optB88-vdW": -0.62, "HSE06-D3(BJ)": -0.51, "spread": "0.31 eV (76%)"}, "reaction_energy_with_the_by_product_in_the_gas_eV": {"r²SCAN+rVV10": -0.2, "rev-vdW-DF2": -0.15, "optB88-vdW": -0.4, "HSE06-D3(BJ)": -0.35, "spread": "0.25 eV (125%)"}, "the_same_with_the_product_settled_to_a_lower_form_which_the_rates_do_not_use_eV": {"r²SCAN+rVV10": -0.67, "rev-vdW-DF2": -0.5, "optB88-vdW": -0.65, "HSE06-D3(BJ)": -0.72, "spread": "0.22 eV (33%)"}, "desorption_barrier_of_the_by_product_eV": {"r²SCAN+rVV10": 0.34, "rev-vdW-DF2": 0.31, "optB88-vdW": 0.4, "HSE06-D3(BJ)": 0.37, "spread": "0.09 eV (26%)"}, "vibrations": "calculated", "log10_prefactor_per_second_at_400_C": 13.3, "notes_on_the_results": {"doubts": ["Another proposed path, which might be lower, came to nothing in DFT."]}}, "log10_rate_of_the_fastest_reaction_per_site_per_second": {"r²SCAN+rVV10": [3.1, 2.3, 1.8], "rev-vdW-DF2": [2.2, 1.6, 1.2], "optB88-vdW": [4.1, 3.7, 3.1], "HSE06-D3(BJ)": [3.8, 3.0, 2.4], "spread": [1.9, 2.1, 1.9]}, "other_reactions": [{"equation": "MoCl₅ → MoCl₄* + Cl*", "no_result": "DFT followed it, but its top, its product or its rate was unsound, so its values are left out. As calculated it wasn't clearly faster than those that are given, though it might be."}]}}, "inhibitor_on_the_clean_surfaces": {"Mo(110)": {"cell": "1.12 nm², 64 atoms before the gas, 3×3 k-points and 510 eV", "whole_molecule": {"held_by": "10 bonds between its C and the face's Mo", "shortest_distances_Å": {"its C to the face's Mo": 2.19}, "its_most_stretched_bond": "C–C, by 5%", "bader_charge_of_the_bound_molecule_e": -0.97, "binding_energy_eV": {"r²SCAN+rVV10": -2.8, "rev-vdW-DF2": -2.51, "optB88-vdW": -2.32, "spread": "0.48 eV (17%)"}, "vibrations": "calculated", "desorption": {"log10_prefactor_per_second_at_400_C": 16.8, "log10_rate_constant_per_second": {"r²SCAN+rVV10": [-10.0, -4.0, -0.2], "rev-vdW-DF2": [-7.3, -1.9, 1.5], "optB88-vdW": [-5.3, -0.4, 2.7], "spread": [4.7, 3.6, 2.9]}}}, "fastest_reaction_by_r²SCAN+rVV10_at_400_C": {"equation": "C₆H₆ → C₆H₅* + H*, by C–H scission", "doubts": ["Some of these results are doubtful; see the notes after them."], "sort": "scission of one of its C–H bonds", "lengths_at_its_top_Å": {"C–H, parting": 1.67}, "bader_charge_of_the_gas's_atoms_at_its_end_e": -1.65, "barrier_eV": {"r²SCAN+rVV10": 0.93, "rev-vdW-DF2": 0.86, "optB88-vdW": 0.89, "spread": "0.07 eV (8%)"}, "top_eV": {"r²SCAN+rVV10": -1.87, "rev-vdW-DF2": -1.65, "optB88-vdW": -1.43, "spread": "0.44 eV (24%)"}, "reaction_energy_eV": {"r²SCAN+rVV10": -2.82, "rev-vdW-DF2": -2.51, "optB88-vdW": -2.3, "spread": "0.52 eV (18%)"}, "vibrations": "calculated", "log10_prefactor_per_second_at_400_C": 13.5, "notes_on_the_results": {"doubts": ["By r²SCAN+rVV10 at 400 °C its H could return within a second, so its rate holds only if that H is carried off."]}}, "log10_rate_of_the_fastest_reaction_per_site_per_second": {"r²SCAN+rVV10": [5.2, 5.4, 5.3], "rev-vdW-DF2": [5.4, 5.4, 5.3], "optB88-vdW": [5.3, 5.4, 5.3], "spread": [0.2, 0.0, 0.0]}}, "SiO₂": {"cell": "1.45 nm², 101 atoms before the gas, 1×1 k-points and 540 eV", "whole_molecule": {"held_by": "no bond or hydrogen bond, going by distances", "shortest_distances_Å": {"its C to the face's H": 2.33}, "bader_charge_of_the_bound_molecule_e": 0.04, "binding_energy_eV": {"r²SCAN+rVV10": -0.66, "rev-vdW-DF2": -0.61, "optB88-vdW": -0.84, "HSE06-D3(BJ)": -0.78, "ωB97M-V": -0.7, "spread": "0.23 eV (35%)"}, "vibrations": "calculated", "desorption": {"log10_prefactor_per_second_at_400_C": 14.8, "log10_rate_constant_per_second": {"r²SCAN+rVV10": [9.8, 10.9, 11.6], "rev-vdW-DF2": [10.2, 11.3, 11.9], "optB88-vdW": [8.0, 9.6, 10.5], "HSE06-D3(BJ)": [8.6, 10.0, 10.9], "ωB97M-V": [9.4, 10.6, 11.4], "spread": [2.2, 1.7, 1.4]}}}, "reactions": "None was found, of the sorts that are searched."}}, "inhibitor_layers": {"Mo(110)": {"form": "a layer of C₆H₅ from C₆H₆, held by C–Mo bonds (C₆H₆ → C₆H₅* + ½ H₂)", "molecules_in_the_cell": 4, "molecules_per_nm2": 2.6, "height_Å": 2.9, "bonds_to_the_face": {"C–Mo": {"for_each_molecule": 9.2, "mean_Å": 2.34}}, "share_of_the_face_hidden_from_above": 0.85, "widest_opening_from_above_Å": 1.6, "widest_opening_with_one_missing_Å": 6.1, "energy_of_adding_the_first_eV": {"r²SCAN+rVV10": -1.99, "rev-vdW-DF2": -1.82, "optB88-vdW": -1.65, "spread": "0.34 eV (17%)"}, "loss_by_H₂": {"equation": "C₆H₅* + H₂ → C₆H₆ + H*", "doubts": ["Some of these results are doubtful; see the notes after them."], "top_eV": {"r²SCAN+rVV10": 0.44, "rev-vdW-DF2": 0.47, "optB88-vdW": 0.5, "spread": "0.06 eV (14%)"}, "note": "In r²SCAN+rVV10 its top is crossed far faster than this, and the rate is set by the escape of what leaves.", "reaction_energy_with_the_by_product_adsorbed_eV": {"r²SCAN+rVV10": -1.14, "rev-vdW-DF2": -1.01, "optB88-vdW": -1.0, "spread": "0.14 eV (12%)"}, "reaction_energy_with_the_by_product_in_the_gas_eV": {"r²SCAN+rVV10": 1.15, "rev-vdW-DF2": 1.01, "optB88-vdW": 0.83, "spread": "0.32 eV (28%)"}, "the_same_with_the_product_settled_to_a_lower_form_which_the_rates_do_not_use_eV": {"r²SCAN+rVV10": 1.04, "rev-vdW-DF2": 0.89, "optB88-vdW": 0.72, "spread": "0.32 eV (31%)"}, "vibrations": "calculated", "notes_on_the_results": {"doubts": ["The layer is crowded, in that its weakest molecule gains 0.3 eV less than a lone one in r²SCAN+rVV10. Any one molecule's loss can relieve that, so a fast loss may only thin the layer."]}}}, "SiO₂": {"no_layer": "No layer was built, since by r²SCAN+rVV10 the whole molecule leaves within a second even at 100 °C, and no reaction that was found would leave a lasting product within an hour at 1 kPa and up to 400 °C."}}, "precursor_on_a_full_layer": {"Mo(110)": {"cell": "1.54 nm², with 132 atoms in the slab and its layer, 2×2 k-points and a cutoff of 510 eV", "doubts": ["Some of these results are doubtful; see the notes after them."], "not_searched": ["No further reaction was searched, since in the learned potential the precursor reacts freely with the face itself."], "whole_molecule": {"held_by": "the charge that it has traded with the surface, with no bond or hydrogen bond, going by distances", "shortest_distances_Å": {"its Cl to an inhibitor's H": 2.58}, "height_of_its_Mo_above_the_undisturbed_layer's_highest_heavy_atom_Å": 3.0, "bader_charge_of_the_bound_molecule_e": -0.86, "binding_energy_eV": {"r²SCAN+rVV10": -1.92, "rev-vdW-DF2": -1.45, "optB88-vdW": -1.67, "spread": "0.47 eV (24%)"}, "vibrations": "estimated", "desorption": {"log10_prefactor_per_second_at_400_C": 16.8, "log10_rate_constant_per_second": {"r²SCAN+rVV10": [-0.2, 3.6, 6.0], "rev-vdW-DF2": [4.2, 7.1, 8.8], "optB88-vdW": [2.1, 5.4, 7.5], "spread": [4.4, 3.5, 2.8]}}}, "fastest_reaction_by_r²SCAN+rVV10_at_400_C": {"equation": "MoCl₅ → MoCl₄* + Cl*, where the product has changes beyond this equation (1 more Cl parted from the Mo)", "doubts": ["Some of these results are doubtful; see the notes after them."], "sort": "scission of its Mo–Cl bond", "reaction_energy_eV": {"r²SCAN+rVV10": -3.6, "rev-vdW-DF2": -3.12, "optB88-vdW": -3.14, "spread": "0.48 eV (13%)"}, "vibrations": "from the clean face and estimated", "notes_on_the_results": {"doubts": ["No barrier was found on the path to its product, so its rate is an upper limit.", "That nothing hinders its way from the gas is the learned potential's finding alone.", "The search moved inhibitors by up to 2.7 Å across the face, and the energies include that. No barrier to those moves was calculated, so the layer may block more than this shows.", "Other bonds changed too, or an inhibitor was pushed up, and the energies include that."]}}, "log10_rate_of_the_fastest_reaction_per_site_per_second": {"r²SCAN+rVV10": [4.1, 4.1, 4.0], "rev-vdW-DF2": [4.1, 4.1, 3.8], "optB88-vdW": [4.1, 4.1, 3.9], "spread": [0.0, 0.0, 0.2]}, "notes_on_the_results": {"doubts": ["The bound precursor is partly or wholly an ion, with no bond to the face or the layer. Such ions repel, so this binding holds only for about one to a cell, and doesn't show that they would fill the sites. No hybrid checked that transfer of charge, which semilocal functionals tend to overstate."]}}}, "precursor_on_a_layer_with_one_molecule_missing": {"Mo(110)": {"cell": "1.54 nm², with 121 atoms in the slab and its layer, 2×2 k-points and a cutoff of 510 eV", "not_searched": ["No further reaction was searched, since in the learned potential the precursor reacts freely with the face itself."], "whole_molecule": {"held_by": "bonding of its Mo to the face's Mo and bonding of its Cl to the face's Mo", "shortest_distances_Å": {"its Cl to the face's Mo": 2.45, "its Mo to the face's Mo": 2.6}, "height_of_its_Mo_above_the_undisturbed_layer's_highest_heavy_atom_Å": -0.2, "bader_charge_of_the_bound_molecule_e": -1.89, "binding_energy_eV": {"r²SCAN+rVV10": -6.58, "rev-vdW-DF2": -6.01, "optB88-vdW": -5.97, "spread": "0.61 eV (9%)"}, "vibrations": "estimated", "desorption": {"log10_prefactor_per_second_at_400_C": 18.1, "log10_rate_constant_per_second": {"r²SCAN+rVV10": [-44.0, -30.2, -21.4], "rev-vdW-DF2": [-38.6, -25.9, -17.9], "optB88-vdW": [-38.1, -25.6, -17.6], "spread": [5.9, 4.6, 3.8]}}}, "fastest_reaction_by_r²SCAN+rVV10_at_400_C": {"equation": "MoCl₅ → MoCl₄* + Cl*", "doubts": ["Some of these results are doubtful; see the notes after them."], "sort": "scission of its Mo–Cl bond", "reaction_energy_eV": {"r²SCAN+rVV10": -6.33, "rev-vdW-DF2": -5.83, "optB88-vdW": -5.71, "spread": "0.62 eV (10%)"}, "vibrations": "from the clean face and estimated", "notes_on_the_results": {"doubts": ["Its energy rises all the way to its products, with no transition state. By r²SCAN+rVV10 at 400 °C its product mostly falls back, so its rate rests on the assumed further step, and would be higher if that is quicker, as when its parts move apart on the metal or one of them desorbs."]}}, "log10_rate_of_the_fastest_reaction_per_site_per_second": {"r²SCAN+rVV10": [-2.4, -1.9, -1.6], "rev-vdW-DF2": [-1.8, -1.4, -1.1], "optB88-vdW": [-2.5, -1.9, -1.6], "spread": [0.7, 0.5, 0.5]}}}, "comparison": {"about": "These are calculated steps on ideal slabs, and no forecast of whether or where a film grows, even where the methods agree. A rule that we built on such steps called 22 of 50 published cases of selective deposition rightly (44%), where always saying “no selectivity” gets 25. What follows comes from the same states as the rates above. The precursor's uptake is how often an empty site gains it for at least a second. Where the bound molecule stays that long, every collision is assumed to count, less any that a calculated saddle before that state turns back. Otherwise it's the collisions times the chance of its likeliest reaction that leaves its central atom there. It has a range where a product can fall back or carry that atom off, or where the whole molecule, if it ignored its neighbours, would fill most sites but leaves within a second, as the further step that uses that state up takes a second or no time. Where r²SCAN+rVV10 has a by-product leave within that second, its calculated exit is the further step, and gives no range. By our own criterion the inhibitor stays where a lone molecule takes the layer's form within 100 s at 100 Pa, and then can't return to the gas within a second. A form that loses an H to a metal, or an acidic one to a bare metallic nitride's N or a metal's adsorbed O (whose hop to the metal is assumed), stays instead unless it's over 0.2 eV uphill in free energy, with that H adsorbed or gone as H₂ at 0.1 Pa, and always where we lack the H's energy. The layer is then taken to be complete, unless heat removes one of its molecules, or takes one over the top of a scission on a metal (other than a β hydrogen's), within a second, which may only thin it, and the precursor then has no rate. Nor has it where a form that wouldn't last crosses such a top, or loses one of two fragments other than H, sooner than it returns to the gas. Otherwise, where no form stays the surface is taken to be clean, though a few molecules may still break there, and where only another form does, whose layer wasn't calculated, the precursor has no rate. A layer is full by our own cut-off on what a further molecule gains, and a missing molecule's site is as it was before the inhibitor came. Further bonds, cross-links and reactions of a molecule's leftover ligands are left out, and only a few sorts of loss were searched. A form that has given off a by-product is assumed not to return, though on a hydroxylated oxide it might, by taking a neighbouring OH's proton.", "the_inhibitor's_fate": {"Mo(110)": {"note": "These leave out its decomposition, which has no calculated rate.", "r²SCAN+rVV10": ["stays unless it decomposes", "stays unless it decomposes", "stays unless it decomposes"], "rev-vdW-DF2": ["stays unless it decomposes", "stays unless it decomposes", "stays unless it decomposes"], "optB88-vdW": ["stays unless it decomposes", "stays unless it decomposes", "stays unless it decomposes"]}, "SiO₂": {"r²SCAN+rVV10": ["doesn't stay", "doesn't stay", "doesn't stay"], "rev-vdW-DF2": ["doesn't stay", "doesn't stay", "doesn't stay"], "optB88-vdW": ["doesn't stay", "doesn't stay", "doesn't stay"], "HSE06-D3(BJ)": ["doesn't stay", "doesn't stay", "doesn't stay"], "ωB97M-V": ["doesn't stay", "doesn't stay", "doesn't stay"]}}, "log10_of_the_precursor's_uptake_on_Mo(110)_over_that_on_SiO₂": {"without the inhibitor": {"r²SCAN+rVV10": [1.0, 1.8, 2.2], "rev-vdW-DF2": [2.0, 2.5, 2.8], "optB88-vdW": [0.0, 0.4, 1.0], "spread": [2.0, 2.1, 1.8]}}, "at_400_C": {"without the inhibitor": "By r²SCAN+rVV10, on Mo(110) the precursor binds by 6.8 eV and stays, and is assumed to be taken up at every collision, which is an upper limit, as any barrier on its way in is left out. On SiO₂ the precursor is taken up by reacting (O–H* + MoCl₅ → O–MoCl₄* + HCl), at about 10^2 s⁻¹. On SiO₂ that reaction may have an easier way than the one that is given, so the rate may be too low. Its calculated uptake is at least tenfold faster on Mo(110) by r²SCAN+rVV10 and rev-vdW-DF2, but within tenfold on the two by optB88-vdW. It's over 1 s⁻¹ on both by all 3 methods."}}, "run_times": {"about": "Measured hours of all the calculations that this pair draws on, most of which other records share. A card is a GPU.", "programs": ["dft", "dft", "PET-MAD-S 1.6.0", "simple-dftd3 1.7"], "r²SCAN+rVV10": {"core_hours": 1023.97}, "rev-vdW-DF2": {"core_hours": 129.05}, "optB88-vdW": {"core_hours": 121.17}, "HSE06-D3(BJ)": {"core_hours": 1.44, "card_hours": 0.06}, "ωB97M-V": {"core_hours": 0.12, "card_hours": 0.02}, "searches, and other runs": {"core_hours": 208.44, "card_hours": 0.09}}}